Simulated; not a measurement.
{"formula": "(NH4)3Ta2(NH)3Cl7", "space_group": "Cmcm", "property": "Bader charges", "method": {"name": "r²SCAN+rVV10, with Bader's analysis of the density", "program": "our DFT code", "known_error": "In our tests on over 100 crystals, our DFT code's and VASP's mean charges of an element differed by 0.01 e in the median, and by about 0.3 e at most, in perchlorates, where our DFT code's match a calculation with all the electrons."}, "notes": ["Sites are numbered by element in the order of the structure's list, and are given only where an element's atoms differ by 0.05 e or more.", "A Bader charge is not an oxidation state: in a salt it's usually smaller, and in an alloy it also counts how the atoms share the space.", "Our own script averages the atoms' charges, and gives any maximum of the density on a bond between two like atoms of a non-metal or metalloid to those atoms.", "The values leave out spin–orbit coupling.", "The remaining notes are on the crystal's structure and ground state.", "The gap in r²SCAN+rVV10 is typically 20 to 30% too narrow, by our tests."], "caution": "The crystal's structure or ground state is in some doubt; see the notes after the results.", "structure": {"cell": {"a": 10.813, "b": 19.012, "c": 7.758}, "sites": [["Ta", "4a", 0, 0, 0], ["Ta", "4c", 0, 0.1746, 0.25], ["N", "4c", 0, 0.5989, 0.25], ["N", "4c", 0, 0.9681, 0.25], ["N", "8f", 0, 0.1054, 0.0687], ["N", "8g", 0.2613, 0.8597, 0.25], ["H", "4c", 0, 0.9147, 0.25], ["H", "8f", 0, 0.1373, 0.5374], ["H", "8f", 0, 0.4331, 0.6439], ["H", "8g", 0.0775, 0.6299, 0.25], ["H", "8g", 0.2045, 0.9028, 0.25], ["H", "8g", 0.1473, 0.3805, 0.25], ["H", "16h", 0.2486, 0.1704, 0.6426], ["Cl", "4c", 0, 0.4387, 0.25], ["Cl", "8e", 0.224, 0, 0], ["Cl", "8f", 0, 0.2686, 0.0225], ["Cl", "8g", 0.2243, 0.1871, 0.25]], "relaxed_in": "r²SCAN+rVV10", "starting_structure": "a measured one from the Crystallography Open Database"}, "values": {"mean_charges_e": {"Ta": 2.73, "N": -1.28, "H": 0.47, "Cl": -0.69}, "charges_of_unlike_sites_e": {"Ta1": 2.8, "Ta2": 2.66, "N1": -1.12, "N2": -1.44, "N3": -1.4, "N4": -1.15, "H1": 0.34, "H2": 0.39, "H3": 0.5, "H4": 0.49, "H5": 0.48, "H6": 0.53, "H7": 0.48, "Cl1": -0.74, "Cl2": -0.65, "Cl3": -0.72, "Cl4": -0.68}, "mean_basin_volumes_Å3": {"Ta": 10.4, "N": 15.5, "H": 3.5, "Cl": 33.0}}, "ground_state": {"method": "r²SCAN+rVV10", "program": "our DFT code", "energy_above_hull_meV_per_atom": 95, "magnetic_order": "none"}, "notes_on_the_results": {"notes": ["The remaining notes are on the crystal's structure and ground state.", "The crystal's relaxation moved far from the starting structure.", "Its volume ends 6% larger and its cell's a ends 6% longer than in the measured structure from which it began, which is beyond the usual error."]}, "run_times": {"this_property": ["Our DFT code, r²SCAN+rVV10 single point with Bader charges (60 atoms, 48 k-points): 37 s on 16 vCPUs (AMD EPYC)."]}}